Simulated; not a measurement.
{"formula": "CaNi5Si2", "space_group": "Immm", "property": "relaxed structure and formation energy", "method": {"name": "r²SCAN", "program": "dft", "known_error": "On alloys and other crystals with few anions or none in our tests, it missed measured formation enthalpies by 0.05 eV per atom and volumes by 1.5% on average. Its competing phases and elements may have used one too. Put on one zero, their energies agreed within 0.13 meV per atom in nine of ten, but about one magnetic run in fifty ended in another state."}, "notes": ["A learned potential took the relaxation's first steps, and DFT finished it. No distortion of lower symmetry was looked for, except any that an order of spins or orbitals brings, so the crystal may be unstable against one.", "The hull is built from a list of measured and predicted phases of these elements, in the same method. Most of those were relaxed by a learned potential and then loosely by DFT, which in a few left the potential's cell as it was.", "In our tests the cohesive energies of 22 transition metals missed by 0.4 eV per atom on average, and a compound carries its elements' errors in proportion.", "The states at the Fermi level are averaged over about 0.1 eV.", "A label such as Ni1 counts that element's sites, in the structure's order.", "The formation energy is relative to fcc Ca, ferromagnetic fcc Ni and diamond Si.", "Our list of phases has no other structure of this formula, so none was compared."], "structure": {"cell": {"a": 3.55, "b": 6.529, "c": 9.133}, "sites": [["Ca", "2a", 0, 0, 0], ["Ni", "2d", 0.5, 0, 0.5], ["Ni", "8l", 0, 0.1876, 0.3489], ["Si", "4j", 0.5, 0, 0.257]], "relaxed_in": "r²SCAN", "before_relaxation": {"source": "a calculated one from the Alexandria database", "space_group": "Immm", "cell": {"a": 3.571, "b": 6.584, "c": 9.253}, "sites": [["Ca", "2a", 0, 0, 0], ["Ni", "2d", 0.5, 0, 0.5], ["Ni", "8l", 0, 0.1886, 0.3496], ["Si", "4j", 0.5, 0, 0.2571]]}}, "values": {"formation_energy_eV_per_atom": -0.464, "energy_above_hull_meV_per_atom": 34, "cohesive_energy_eV_per_atom": 4.8, "band_gap_eV": 0.0, "states_at_fermi_level_per_eV_per_atom": 0.51, "unenhanced_sommerfeld_coefficient_mJ_per_K2_per_mol_of_atoms": 1.2, "density_g_per_cm3": 6.11, "volume_Å3_per_atom": 13.23, "magnetic_order": "none", "dimensions_of_bonding": 3, "is_polar": false, "nearest_neighbours_Å": {"Ni–Si": 2.22, "Ca–Si": 2.94}, "neighbours": {"Ca": "4 Si at 2.94 Å, 14 Ni (8 at 3.04, 2 at 3.26 and 4 at 3.41 Å) and 2 Ca at 3.55 Å", "Ni1": "2 Si at 2.22 Å (180° apart), 8 Ni at 2.56 Å and 2 Ca at 3.26 Å", "Ni2": "3 Si (1 at 2.26 and 2 at 2.31 Å), 6 Ni at 2.45 to 2.76 Å and 2 Ca at 3.04 Å", "Si": "7 Ni (1 at 2.22, 2 at 2.26 and 4 at 2.31 Å) and 2 Ca at 2.94 Å"}, "shortest_distances_of_other_pairs_Å": {"Si–Si": 3.55}, "lowest_mixture_of_other_formulas": [{"formula": "Ca2Ni7Si3", "space_group": "Cm", "share_of_atoms": 0.75, "formation_energy_eV_per_atom": -0.518, "structure_is_from": "our own calculations"}, {"formula": "Ni3Si", "space_group": "Pm-3m", "share_of_atoms": 0.25, "formation_energy_eV_per_atom": -0.437, "structure_is_from": "the Materials Project"}], "energy_above_that_mixture_meV_per_atom": 34}, "notes_on_the_results": {"notes": ["The relaxed crystal is itself among the listed phases, one from Alexandria.", "No lower state came from starting with parallel or opposed spins."]}, "run_times": {"relaxation_and_ground_state": ["The learned potential PET-OMat, first guess at the structure, which DFT may not use (8 atoms): 7 s on 4 vCPUs (Intel Xeon).", "r²SCAN single point, 7 runs (8 atoms): from 11 s (288 k-points, light settings) to 22 s (864 k-points) on 4 vCPUs (AMD EPYC), summing to 1.7 min.", "r²SCAN single point, 4 runs (16 atoms, spin-polarised, light settings): from 12 s (144 k-points) to 14 s (180 k-points) on 16 vCPUs (AMD EPYC), summing to 51 s.", "r²SCAN relaxation (8 atoms, 384 k-points, 6 steps): 10 s on 16 vCPUs (AMD EPYC).", "r²SCAN single point with band energies (8 atoms, 540 k-points, bands at 353 k-points): 12 s on 16 vCPUs (AMD EPYC).", "Together these used 27 vCPU-minutes."]}}